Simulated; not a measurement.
{"formula": "NbNi2Zn2", "space_group": "Cmmm", "property": "electric field gradients and quadrupole couplings", "method": {"name": "r²SCAN", "program": "our DFT code", "known_error": "In our tests on 74 crystals, 83 quadrupole couplings of various elements lay typically 10% from the measured ones, and within 25% four times in five, though small ones can be far off."}, "notes": ["The gradients are for atoms at rest. Vzz is the tensor's principal value of largest size. A coupling is the size of eQVzz/h, for the isotope's tabulated quadrupole moment Q (Stone, IAEA, INDC(NDS)-0833, 2021).", "The gradient at Ni is less sure than the known error says. In our repeats of gradients over 0.3 × 10²¹ V/m² that passed our other checks, our DFT code's and VASP's sizes differed by over a quarter at 17 of 48 sites of Ni and 12 of 44 of Ir, against 4% of all others."], "caution": "Some of these results are doubtful; see the notes after them.", "values": {"sites": {"Nb": {"Vzz_1e21_V_per_m2": -3.14, "asymmetry": 0.38, "Vzz_axis": "along b", "isotope": "93Nb", "quadrupole_coupling_size_MHz": 24.3, "highest_NQR_line_MHz": 4.0}, "Ni": {"Vzz_1e21_V_per_m2": 0.56, "asymmetry": 0.55, "isotope": "61Ni", "quadrupole_coupling_size_MHz": 2.19, "highest_NQR_line_MHz": 1.15}, "Zn": {"Vzz_1e21_V_per_m2": -1.73, "asymmetry": 0.49, "isotope": "67Zn", "quadrupole_coupling_size_MHz": 5.1, "highest_NQR_line_MHz": 1.47}}}, "structure": {"cell": {"a": 2.695, "b": 18.362, "c": 2.744}, "sites": [["Nb", "2a", 0, 0, 0], ["Ni", "4j", 0, 0.3982, 0.5], ["Zn", "4i", 0, 0.1874, 0]], "relaxed_in": "r²SCAN", "starting_structure": "a calculated one from the Alexandria database"}, "ground_state": {"method": "r²SCAN", "program": "our DFT code", "energy_above_hull_meV_per_atom": 117, "magnetic_order": "none"}, "notes_on_the_results": {"notes": ["By Löwdin's projections, Nb's d orbitals hold 4.51 electrons, and dxy + dx²−y² − (dxz + dyz)/2 − dz² is +0.20, with z along the axis of Vzz. These counts move charge from anions to cations, so they compare only between sites with like neighbours, and to about 0.03 electron. A positive imbalance makes Vzz more positive, but uneven p orbitals, which aren't counted, often outweigh it.", "At Ni and Zn, a coarser mesh of k-points may change the gradient by up to a quarter, or by 0.04 × 10²¹ V/m² where it is small."]}, "run_times": {"this_property": ["Our DFT code, r²SCAN single point with electric field gradients (5 atoms, 5,760 k-points): 25 s on 16 vCPUs (Intel Xeon).", "Our DFT code, r²SCAN single point with electric field gradients (5 atoms, 3,000 k-points): 61 s on 4 vCPUs (Intel Xeon).", "Our DFT code, r²SCAN single point (5 atoms, 1,440 k-points): 40 s on 4 vCPUs (Intel Xeon).", "Together these used 13 vCPU-minutes."]}}